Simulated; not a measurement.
{"formula": "LaNiO3", "space_group": "I4/mcm", "property": "a calculation that gave no result", "of": {"calculation": "magnetocrystalline anisotropy", "settings": {"functional": "r2SCAN", "self-consistent": false}}, "method": {"name": "magnetocrystalline anisotropy, for the crystal as relaxed in r²SCAN+U (U = 2.4 eV on Ni)", "program": "dft"}, "notes": ["The remaining notes are on the crystal's structure and ground state.", "r²SCAN+U can choose the wrong magnetic order, or give one to a crystal that really has none."], "caution": "The crystal's structure or ground state is in some doubt; see the notes after the results.", "structure": {"cell": {"a": 5.402, "c": 7.774}, "sites": [["La", "4b", 0, 0.5, 0.25], ["Ni", "4c", 0, 0, 0], ["O", "4a", 0, 0, 0.25], ["O", "8h", 0.2069, 0.7069, 0]], "relaxed_in": "r²SCAN+U (U = 2.4 eV on Ni)", "starting_structure": "a calculated one from the Open Quantum Materials Database"}, "ground_state": {"method": "r²SCAN+U", "program": "dft", "energy_above_hull_meV_per_atom": 0, "magnetic_order": "ferromagnetic"}, "notes_on_the_results": {"notes": ["The anisotropy is not settled, since the spins' response to spin–orbit coupling could not be solved.", "The remaining notes are on the crystal's structure and ground state.", "The crystal's relaxation began in space group Fmmm with 10 atoms in the primitive cell, and ended within 0.03 Å of the higher symmetry of space group I4/mcm.", "The crystal comes out as a metal with its U, which suits insulators: a U favours moments, and an order of charges or orbitals that would open a gap can be missed."]}, "run_times": {"this_calculation": ["r²SCAN single point with force-theorem magnetic anisotropy, stopped by an error (10 atoms, 7×7×7 k-mesh, spin-polarised): 22 s on 16 vCPUs (Intel Xeon)."]}}